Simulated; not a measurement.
{"formula": "Ba2SrTeO6", "space_group": "R-3", "property": "point defect", "of": {"defect": "N on O's site"}, "method": {"name": "r²SCAN supercell at one k-point, searched from several starting structures in PBEsol, relaxed in VASP, given its energies by single points in our DFT code, corrected for its size, and set against HSE06's band edges", "program": "VASP 6.6.1 for the supercells' structures, with our DFT code for their energies, our DFT code for the band edges and the permittivity, and pydefect 0.10.1 for the correction", "known_error": "Twenty-four acceptors' levels were 0.26 eV from measured ones on average, and mostly too deep; formation energies were 0.5 eV off for Schottky and Frenkel pairs, nearly all in halides, and a like calculation of neutral oxygen vacancies was 0.8 eV off. All those tests but the oxygen vacancies' had VASP's energies for the supercells, and not our DFT code's. The cells weren't relaxed again in our DFT code, which would usually change the energies only slightly. A capture's relaxation and emission peak are more sensitive to that."}, "notes": ["Charges from +3 to −1 were calculated, in a supercell of 60 atoms whose images lie 10.4 Å apart. There, at one mean-value k-point, away from Γ, VASP relaxed 17 defect structures with PBEsol, and then, with r²SCAN, the best at each charge that the defect held. A relaxation stops, often at its first step in the second functional, once it is predicted to gain under 4 meV more in the first or 8 meV in the second, and that gain is counted. One that runs out of steps may have up to 50 meV left. The size correction (after Kumagai and Oba) uses a static permittivity of 15.0 to 19.5 by axis.", "N₂ and O₂ are taken as no richer than at 1000 K and 1 bar, and all else is at 0 K.", "The remaining notes are on the crystal's structure and ground state.", "The gap in r²SCAN is typically 20 to 30% too narrow, by our tests."], "caution": "Some of these results are doubtful; see the notes after them.", "values": {"host_band_gap_eV": 5.28, "stable_charges": null, "transition_levels": [{"charges": "+3/+2", "above_valence_band_eV": null, "below_conduction_band_eV": null}, {"charges": "+2/0", "above_valence_band_eV": null, "below_conduction_band_eV": null}, {"charges": "0/-1", "above_valence_band_eV": 2.42, "below_conduction_band_eV": 2.87}], "formation_energy_with_fermi_level_at_valence_band_top_eV": {"+3": null, "+2": null, "+1": null, "0": 3.74, "-1": 6.16}, "formation_energy_with_fermi_level_in_mid_gap_eV": 3.52, "growth_for_these_energies": {"favours_the_defect": "most", "chemical_potentials_from_elements_at_0_K_eV": {"N": -1.03, "O": -2.43}, "in_equilibrium_with": ["N₂ gas at 1000 K and 1 bar", "solid SrO from the Materials Project", "solid Ba₂OTe from the Materials Project"]}, "unpaired_electrons": {"+3": null, "+2": null, "0": 1, "-1": 0}, "capture_of_a_carrier": {"charge_before": 0, "captures": "electron", "zero_phonon_line_eV": 2.86, "relaxation_energy_eV": null, "mean_phonon_energy_meV": null, "huang_rhys_factor": null, "classical_barrier_to_nonradiative_capture_eV": null, "emission_peak_if_radiative_eV": null, "emission_width_at_300_K_eV": null}}, "structure": {"cell": {"a": 6.113, "c": 14.745}, "sites": [["Ba", "6c", 0, 0, 0.2516], ["Sr", "3a", 0, 0, 0], ["Te", "3b", 0, 0, 0.5], ["O", "18f", 0.0399, 0.4721, 0.2422]], "relaxed_in": "r²SCAN", "starting_structure": "a calculated one from the Materials Project"}, "ground_state": {"method": "r²SCAN", "program": "our DFT code", "energy_above_hull_meV_per_atom": 0, "magnetic_order": "none"}, "notes_on_the_results": {"notes": ["Aligned by the mean electrostatic potential, HSE06's valence-band top lies 0.80 eV below r²SCAN's, and its conduction-band bottom 0.24 eV above r²SCAN's, whose gap is 4.24 eV with the supercell's settings. These values leave out spin–orbit coupling, which hardly changes the ground state's gap. Unless it is said below, a deep level stays put while those edges move, so its depth changes by that edge's shift.", "The formation energies and levels are from single points in our DFT code with r²SCAN, at the same k-point, on the structures that VASP relaxed: the perfect cell's and the defect's at charges of +3, +2, +1, 0 and −1. The elements' energies are our DFT code's too, as the chemical potentials are. The structures, the spins, the orbitals that decide which states count and the relaxation that follows a capture are VASP's. So are r²SCAN's own gap and band edges above, and the energy by which the perfect crystal traps a carrier, which therefore compares only roughly with the energies here.", "A charge between +2 and 0 may be stable too.", "At a charge of −1, it has 1 Te at 1.92 Å, 1 Sr at 2.38 Å and 1 Ba at 2.83 Å, where O had 1 Te at 1.93 Å, 1 Sr at 2.41 Å and 1 Ba at 2.78 Å. At a charge of 0, with one unpaired electron and 77% of the atoms' spin on one N, it has 1 Te at 1.99 Å, 1 Sr at 2.47 Å and 1 Ba at 2.86 Å, where O had 1 Te at 1.93 Å, 1 Sr at 2.41 Å and 1 Ba at 2.78 Å. At a charge of +2, with one unpaired electron and 89% of the atoms' spin on one N and one O, it has 1 O at 1.34 Å and 1 Te at 2.04 Å, where O had 1 Te at 1.93 Å, 1 Sr at 2.41 Å and 1 Ba at 2.78 Å (of which 1 Ba is now 3.77 Å away and 1 Sr is now 2.77 Å away), and lies 1.0 Å off the site, and one O atom has moved 0.9 Å off its site. At a charge of +3, it has 1 O at 1.23 Å and 1 Te at 2.11 Å, where O had 1 Te at 1.93 Å, 1 Sr at 2.41 Å and 1 Ba at 2.78 Å (of which 1 Ba is now 3.87 Å away and 1 Sr is now 2.93 Å away), and lies 1.2 Å off the site, and one O atom has moved 0.9 Å off its site.", "At a charge of 0 the defect can capture an electron from the conduction-band bottom, which frees 2.86 eV. The energy that the atoms then give to phonons is too sensitive to the small forces that were left on the initial structure, so it isn't given, and nor is what follows from it. Any error in HSE06's gap passes into these energies. The electron is taken from its band's edge, though by this method it first traps itself in this crystal, by 0.79 eV, which would lower the zero-phonon line by as much.", "By this method, the last hole at a charge of +3 is bound hardly more deeply, if at all, than one that traps itself in the perfect crystal, which gains 0.64 eV with its self-interaction avoided. So it may belong or pass to the host, and that charge may not be stable. Only the nearest neighbours are listed, so longer bonds may be left out. HSE06 often makes so wide a gap too narrow, by a few tenths of an eV or, in the widest, by over 2 eV, so levels may lie further from one edge or both than is given, and one just inside the true gap may be missed. The edges' error also passes into the formation energies of charged states, and of those with a shallow or localised carrier.", "With two or more holes, this defect may have a lower structure than the search found, since the atoms around it can then bond or move in more ways than were tried. So the values that this is likeliest to change aren't given, and the others are for the structures that were found."]}, "run_times": {"this_property": ["Our DFT code, r²SCAN single point, 7 runs: from 6 s (10 atoms, 4×4×4 k-mesh) to 67 s (60 atoms, 1 k-point, spin-polarised) on 4 vCPUs, summing to 4.9 min.", "Our DFT code, HSE06 single point with band energies (10 atoms, 3×3×3 k-mesh, bands at 4 k-points): 30 s on 16 vCPUs (AMD EPYC).", "Our DFT code, r²SCAN single point with band energies (10 atoms, 5×5×5 k-mesh, bands at 4 k-points): 7 s on 4 vCPUs (AMD EPYC).", "Our DFT code, r²SCAN DFPT Γ-point phonons, permittivity and Born charges with their ground state (10 atoms, 4×4×4 k-mesh, further k-points of its own for the field's response): 24 s on 16 vCPUs (AMD EPYC).", "pydefect, finite-size charge corrections, 21 runs: 2 to 3 s each on 4 vCPUs, summing to 53 s.", "Its runs, timed or not, include those on the perfect crystal, and any on an element, but not those behind its hull of competing phases."]}}